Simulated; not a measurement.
{"material": "A free film of tetragonal (P4₂/nmc) Hf0.5Zr0.5O2 with (101) faces, 6 layers of cations thick, at its crystal's own lattice, bare, doped with 1 × (1 Si for Hf) in the cell", "series": ["A free film of a compound in the phase tetragonal (P4₂/nmc) with (101) faces, 6 layers of cations thick, at its crystal's own lattice, bare, doped with 1 × (1 Si for the host's cation) in the cell. What changes is the compound.", "A free film of Hf0.5Zr0.5O2, 6 layers of cations thick, with 4 in each, at its crystal's own lattice, doped with 1 × (1 Si for Hf) in the cell. What changes is the phase and its face.", "A free film of tetragonal (P4₂/nmc) Hf0.5Zr0.5O2 with (101) faces, 6 layers of cations thick, at its crystal's own lattice, bare, doped with 1 × (a dopant's neutral group) in the cell. What changes is the dopant.", "A free film of tetragonal (P4₂/nmc) Hf0.5Zr0.5O2 with (101) faces, 6 layers of cations thick, at its crystal's own lattice, with both faces ended alike, doped with 1 × (1 Si for Hf) in the cell. What changes is the ending.", "A free film of tetragonal (P4₂/nmc) Hf0.5Zr0.5O2 with (101) faces, 6 layers of cations thick, at its crystal's own lattice, bare, doped with 1 × (1 Si for Hf) in the cell. What changes is the cell, in which a larger one dilutes the dopants."], "method": "Plane-wave PAW DFT in VASP 6.6.1, with static nuclei and a 600 eV cutoff, on a neutral periodic film of Zr12Hf11SiO48 with 14 Å of vacuum and a dipole correction. It was cut from the crystal's r²SCAN+rVV10 structure (indexed on a cell of 3.580, 3.580 and 5.181 Å at 90.0°, 90.0° and 90.0°), with a face of 7.159 × 7.243 Å at 60.4°. Hf and Zr fill alternate planes, which cross the film. Energies are on a 1×2 k-mesh that is shifted off Γ. Levels are on a 2×2 one with Γ, which can miss a band's edge, and so are HSE06's energies, as differences from r²SCAN+rVV10's. One-shot HSE06 is HSE06's energy and levels on r²SCAN+rVV10's orbitals, without self-consistency. There is no vibrational energy, substrate or electrode. The cell has 24 cation sites, 4 in each layer, so the dopants aren't dilute. At each depth the learned potential PET-MAD, with an electrostatic term of ours, searched their sites and surroundings, from the undoped film's r²SCAN+rVV10 structure. The dopants stay in the named layers of cations, or for an anion beside them, and anything that only balances their charge may lie about a layer further. The middle is only 2 layers under a face's, so it isn't the bulk. It is both central layers, which dopants may share, so the sign of the vacuum's step there can depend on which the search took. A dopant may also take a Zr's place, and that Zr then takes a nearby Hf's in its layer. r²SCAN+rVV10 relaxed the lowest few, with every atom free and steps from PET-MAD, and the other functionals' values are single points on the lowest that keeps the phase, or failing that the lowest. For the solution energy the undoped film takes up 1 cation of α-cristobalite and gives off 1 cation of monoclinic HfO2. By our own mark, a doped film keeps its phase if the bonds of the half of its cations that lie furthest from the dopants are, as vectors, within 0.16 Å of the undoped film's on average.", "known_errors": ["r²SCAN+rVV10's segregation energies, against 4 estimated from annealed surfaces (Y in ZrO2 and Al2O3, Ca in MgO and Mg in Al2O3): 143% off on average (our mark is 50%), and 3 are too large in size; 4 of 4 have the right sign. This missed our marks. Their trends across dopants, and the solution energies, are unchecked.", "The crystals' ionisation energies in HSE06, one-shot or self-consistent, against 9 from photoemission on oxides and GaN: 7% off on average (our mark is 10%), and 3 are too large in size; the changes between them are 71% off (mark 50%), and 24 of 27 go the right way. This missed our marks.", "A search with twice the effort, from another seed, found a lower form, by over 0.05 eV a cell, in 3 of 35 of the dopants' depths that keep their phase. The largest gain was 1.05 eV a cell, or 70% of their mean solution energy.", "In PBEsol, Quantum ESPRESSO's energies for each area differ from VASP's by 1.1% on average, in 82 of our bare films.", "On average over the 306 of our bare Hf0.5Zr0.5O2 films that had both, one-shot HSE06 differs from self-consistent HSE06 by 0.2% in the energy for each area, +0.05 eV (+0.6%) in the ionisation energy and +0.13 eV (+2.4%) in the gap.", "A dopant's own empty level may be further off. One-shot gaps are wider than self-consistent ones by 10% in TiO2, 32% in CeO2, and within 5% of them in our other compounds that had both.", "A doped film often has several nearly tied forms, and which is lowest can change the vacuum's step by 1 eV, or as much as its whole size."], "doubts": ["Some of these results are doubtful; see the notes after them."], "thickness_at_the_crystal's_density_nm": 1.77, "segregation_energy_eV_per_Si": {"about": "The film's energy with the dopants there, over that with them in its middle.", "in the top layer": {"r²SCAN+rVV10": -0.179, "r²SCAN": -0.289, "PBEsol": -0.201, "LDA": -0.017, "one-shot HSE06": -0.487, "methods_agree_on_the_sign": "too close to tell"}, "in the second layer": {"r²SCAN+rVV10": -0.04, "r²SCAN": -0.086, "PBEsol": -0.069, "LDA": 0.008, "one-shot HSE06": -0.171, "methods_agree_on_the_sign": "too close to tell"}}, "about_the_edges": "Against the vacuum beside each face. The film's own edges are its last filled and first empty levels, wherever in the film they lie.", "the_undoped_film's_own_edges_eV": {"r²SCAN+rVV10": {"top": {"ionisation_energy": 7.13, "electron_affinity": 2.75}, "bottom": {"ionisation_energy": 7.14, "electron_affinity": 2.77}, "gap": 4.37}, "one-shot HSE06": {"top": {"ionisation_energy": 7.87, "electron_affinity": 2.24}, "bottom": {"ionisation_energy": 7.89, "electron_affinity": 2.26}, "gap": 5.63}}, "about_the_sites": "Coordinations are Hoppe's effective ones, with their weighted bond lengths, and charges are Bader's.", "with_the_dopants": {"in the top layer": {"search": "PET-MAD relaxed 235 starts, of which 9 left the phase, and r²SCAN+rVV10 relaxed 6. Of PET-MAD's starts, 9 came from the forms that like dopants or hosts take. The others ended -0.23 (out of the phase), +0.11, +0.11, +0.15 and +0.15 eV from this one.", "r²SCAN+rVV10_change_in_the_bonds_far_from_them_A": 0.03, "that_change_in_each_layer_from_the_top_A": [0.79, 0.33, 0.14, 0.04, 0.02, 0.03], "solution_energy_eV_per_Si": {"r²SCAN+rVV10": 0.546, "r²SCAN": 0.532, "PBEsol": 0.474, "LDA": 0.564, "one-shot HSE06": 0.494, "methods_agree_on_the_sign": "yes"}, "change_from_the_undoped_film_in_the_top's_vacuum_over_the_bottom's_eV": {"r²SCAN+rVV10": 0.11, "r²SCAN": 0.12, "PBEsol": 0.11, "LDA": 0.09}, "the_film's_own_edges_eV": {"r²SCAN+rVV10": {"top": {"ionisation_energy": 7.24, "electron_affinity": 3.13}, "bottom": {"ionisation_energy": 7.15, "electron_affinity": 3.05}, "gap": 4.1}, "one-shot HSE06": {"top": {"ionisation_energy": 7.98, "electron_affinity": 2.64}, "bottom": {"ionisation_energy": 7.89, "electron_affinity": 2.55}, "gap": 5.34}}, "r²SCAN+rVV10_sites": [{"what": "Si", "depth_under_the_top_layer_A": 0.19, "coordination": 4.0, "bond_A": 1.644, "bader_charge_e": 3.19}]}, "in the second layer": {"search": "PET-MAD relaxed 204 starts, of which 6 left the phase, and r²SCAN+rVV10 relaxed 3. Of PET-MAD's starts, 7 came from the forms that like dopants or hosts take. The others ended +0.03 and +0.04 eV from this one.", "r²SCAN+rVV10_change_in_the_bonds_far_from_them_A": 0.04, "that_change_in_each_layer_from_the_top_A": [0.46, 0.34, 0.18, 0.06, 0.02, 0.03], "solution_energy_eV_per_Si": {"r²SCAN+rVV10": 0.685, "r²SCAN": 0.734, "PBEsol": 0.606, "LDA": 0.589, "one-shot HSE06": 0.81, "methods_agree_on_the_sign": "yes"}, "change_from_the_undoped_film_in_the_top's_vacuum_over_the_bottom's_eV": {"r²SCAN+rVV10": 0.18, "r²SCAN": 0.18, "PBEsol": 0.16, "LDA": 0.15}, "the_film's_own_edges_eV": {"r²SCAN+rVV10": {"top": {"ionisation_energy": 7.3, "electron_affinity": 2.97}, "bottom": {"ionisation_energy": 7.15, "electron_affinity": 2.82}, "gap": 4.33}, "one-shot HSE06": {"top": {"ionisation_energy": 8.05, "electron_affinity": 2.46}, "bottom": {"ionisation_energy": 7.89, "electron_affinity": 2.3}, "gap": 5.59}}, "r²SCAN+rVV10_sites": [{"what": "Si", "depth_under_the_top_layer_A": 2.91, "coordination": 4.0, "bond_A": 1.679, "bader_charge_e": 3.21}]}, "in the middle": {"search": "PET-MAD relaxed 182 starts, of which 60 left the phase, and r²SCAN+rVV10 relaxed 3. Of PET-MAD's starts, 8 came from the forms that like dopants or hosts take. The others ended +0.00 and +0.11 eV from this one.", "r²SCAN+rVV10_change_in_the_bonds_far_from_them_A": 0.11, "that_change_in_each_layer_from_the_top_A": [0.06, 0.1, 0.21, 0.32, 0.24, 0.19], "solution_energy_eV_per_Si": {"r²SCAN+rVV10": 0.725, "r²SCAN": 0.821, "PBEsol": 0.674, "LDA": 0.581, "one-shot HSE06": 0.98, "methods_agree_on_the_sign": "yes"}, "change_from_the_undoped_film_in_the_top's_vacuum_over_the_bottom's_eV": {"r²SCAN+rVV10": -0.08, "r²SCAN": -0.08, "PBEsol": -0.07, "LDA": -0.07}, "the_film's_own_edges_eV": {"r²SCAN+rVV10": {"top": {"ionisation_energy": 7.07, "electron_affinity": 2.98}, "bottom": {"ionisation_energy": 7.17, "electron_affinity": 3.08}, "gap": 4.1}, "one-shot HSE06": {"top": {"ionisation_energy": 7.83, "electron_affinity": 2.49}, "bottom": {"ionisation_energy": 7.93, "electron_affinity": 2.59}, "gap": 5.34}}, "r²SCAN+rVV10_sites": [{"what": "Si", "depth_under_the_top_layer_A": 8.72, "coordination": 4.0, "bond_A": 1.687, "bader_charge_e": 3.2}]}}, "r²SCAN+rVV10_structure_with_the_dopants_in_the_top_layer": {"cell_A": [[7.159, 0.0, 0.0], [3.58, 6.297, 0.0], [0.0, 0.0, 30.9]], "fractional_positions": {"O": "0.1720 0.3405 0.7728; 0.6814 0.1938 0.7684; 0.5401 0.8007 0.7593; 0.1672 0.7651 0.7426; 0.8553 0.3898 0.7098; 0.2444 0.0303 0.7085; 0.7629 0.9277 0.7077; 0.3176 0.3719 0.6998; 0.4673 0.6648 0.6783; 0.9658 0.6007 0.6603; 0.9464 0.0692 0.6572; 0.4680 0.0707 0.6404; 0.5899 0.3377 0.6164; 0.0856 0.2751 0.6148; 0.1653 0.7193 0.6094; 0.6485 0.7048 0.6071; 0.7907 0.9555 0.5708; 0.2860 0.9441 0.5667; 0.3024 0.3779 0.5612; 0.8029 0.3918 0.5506; 0.9450 0.6199 0.5210; 0.4348 0.6088 0.5205; 0.4898 0.0400 0.5114; 0.9867 0.0376 0.5105; 0.6192 0.2689 0.4728; 0.1196 0.2710 0.4723; 0.6476 0.7006 0.4652; 0.1450 0.7088 0.4618; 0.2859 0.9340 0.4255; 0.7810 0.9321 0.4254; 0.3210 0.3658 0.4157; 0.8187 0.3665 0.4155; 0.9573 0.5913 0.3772; 0.4557 0.5918 0.3770; 0.9844 0.0309 0.3695; 0.4827 0.0352 0.3683; 0.1198 0.2574 0.3291; 0.6221 0.2575 0.3290; 0.6548 0.6965 0.3211; 0.1534 0.6967 0.3208; 0.2951 0.9175 0.2837; 0.7931 0.9182 0.2834; 0.3199 0.3589 0.2759; 0.8190 0.3610 0.2754; 0.4584 0.5836 0.2336; 0.9591 0.5841 0.2336; 0.9911 0.0289 0.2274; 0.4896 0.0290 0.2272", "Zr": "0.4600 0.1292 0.7470; 0.0201 0.5561 0.7282; 0.7899 0.9040 0.6359; 0.2785 0.9348 0.6329; 0.6225 0.2491 0.5401; 0.1212 0.2446 0.5382; 0.9639 0.5712 0.4444; 0.4647 0.5669 0.4443; 0.3039 0.8934 0.3502; 0.8033 0.8927 0.3499; 0.6387 0.2171 0.2568; 0.1393 0.2153 0.2568", "Hf": "0.9218 0.0864 0.7261; 0.7839 0.4297 0.6439; 0.2840 0.4024 0.6320; 0.1232 0.7510 0.5413; 0.6247 0.7362 0.5393; 0.4646 0.0721 0.4448; 0.9649 0.0681 0.4437; 0.8004 0.3983 0.3483; 0.3010 0.3970 0.3482; 0.6361 0.7303 0.2542; 0.1361 0.7299 0.2542", "Si": "0.3810 0.7795 0.7255"}}, "notes_on_the_results": {"doubts": ["The film with the dopants in the top layer is only metastable. Another, in which the bonds far from them change by 0.48 Å, lies 0.23 eV a cell lower in r²SCAN+rVV10. No barrier towards the lower film was calculated, so this one may only rest on a shoulder on the way there.", "The undoped film may have such a lower form too, whether or not its own record has found one, so this doesn't show that the dopants cause it."]}, "run_times": ["a crystal's r²SCAN+rVV10 relaxation in VASP, with steps from PET-MAD, 2 runs (12 atoms): 246 to 473 s each on 16 vCPUs (AMD EPYC).", "a search of the faces with the learned potential PET-MAD, 2 runs (72 atoms): 333 to 535 s each on 16 vCPUs (AMD EPYC).", "a film's r²SCAN+rVV10 relaxation in VASP, with steps from PET-MAD, 17 runs (72 atoms): 1,103 to 2,871 s each on 16 vCPUs (AMD EPYC, Intel Xeon).", "a search of the dopants' sites with the learned potential PET-MAD, 6 runs (72 atoms): 220 to 538 s each on 32 vCPUs (AMD EPYC, Intel Xeon).", "a search of the dopants' sites with the learned potential PET-MAD, 6 runs (72 atoms): 113 to 173 s each on 8 vCPUs (AMD EPYC, Intel Xeon).", "a film's single points in VASP, in r²SCAN+rVV10, r²SCAN, PBEsol and the LDA, with Bader's charges by critic2, 4 runs (72 atoms): 1,402 to 1,562 s each on 16 vCPUs (AMD EPYC).", "a film's one-shot HSE06 single point in VASP, after one in r²SCAN+rVV10, 4 runs (72 atoms): 992 to 1,556 s each on 32 vCPUs (AMD EPYC, Intel Xeon).", "a crystal's single points in VASP, in r²SCAN+rVV10, r²SCAN, PBEsol and the LDA, with Bader's charges by critic2, 2 runs (12 atoms): 203 to 261 s each on 8 vCPUs (AMD EPYC).", "a crystal's one-shot HSE06 single point in VASP, after one in r²SCAN+rVV10, 3 runs (12 atoms): 104 to 313 s each on 8 vCPUs (AMD EPYC).", "a crystal's r²SCAN+rVV10 relaxation in VASP, with steps from PET-MAD (12 atoms): 447 s on 8 vCPUs (AMD EPYC).", "a crystal's single points in VASP, in r²SCAN+rVV10, r²SCAN, PBEsol and the LDA, with Bader's charges by critic2 (12 atoms): 176 s on 16 vCPUs (AMD EPYC)."]}